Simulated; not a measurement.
{"title": "On bare MgO(100), one Mg atom takes 1 OiPr", "sort": "removal by an acid", "process": "A model of a step in thermal atomic layer etching. Materials and reagents are varied systematically, so this pair needn't be a known or workable etch.", "surface": "bare MgO(100). The reacting atom is one of the top Mg atoms, chosen for its low coordination. It starts with 5 O as neighbours.", "notation": "Each energy is that of its equation's right side less the left, so it's negative where energy is released. What isn't in square brackets is a gas. OiPr is isopropoxide.", "series": [{"series": "On oxides, a metal atom takes 1 OiPr", "what_changes": "the surface", "here": "bare MgO(100)"}, {"series": "On the (100) face of a rock-salt oxide, a metal atom takes 1 OiPr", "what_changes": "the compound", "here": "MgO"}, {"series": "On bare MgO(100), one Mg atom takes 1 of an anionic ligand", "what_changes": "the ligand", "here": "OiPr"}, {"series": "On bare MgO(100), one Mg atom takes one OiPr after another", "what_changes": "their number", "here": 1}], "method": {"slab": "The slab was cut from the bulk crystal, with 3 planes, of which the lowest is held. Its back is bare and relaxed. For this record DFT relaxed all but the 32 held atoms of the slab's 96 (Mg₄₈O₄₈), in a periodic cell of 11.87 by 11.87 Å at 90° (1.41 nm²) that is 25 Å high.", "dft": "Plane-wave PAW DFT in our DFT code, with a cutoff of 570 eV (around which the plane waves fade out), the Γ point alone, Gaussian smearing of 0.02 eV and a dipole correction. Each gas is one molecule in a box, at the same cutoff. Structures were converged on r²SCAN+rVV10's own forces, to 0.03 eV/Å unless a doubt says otherwise, by our optimiser, in which a learned potential only chooses the next point. Each energy is then a single point with a search for lower electronic states, magnetic ones included. The values in HSE06-D3(BJ), rev-vdW-DF2, RPBE and ωB97M-V are such single points on r²SCAN+rVV10's structures, and not those methods' own minima or saddles. RPBE has no dispersion term, so can put a state that dispersion binds, as it does a large adsorbed molecule, far too high.", "search": "Each changed surface was searched with the potential PET-MAD-S 1.6, learned from r²SCAN without spin, with D3(BJ) added, in 432 relaxations from random starts, short hot dynamics, ligands placed anew, hops of anions and hops of protons. Only forms in which every ligand is whole and bonded to the reacting atom, and no other metal atom has moved by over 1.6 Å, were counted. Those counts include a deeper search, from new starts and with more moves of anions, for the surface with 1 OiPr on its Mg atom and 1 H on its O atoms. Molecules' shapes and spins were searched with the learned potential OrbMol-v2. DFT relaxed the lowest one or few of each, and its own lowest is given. A lower form may exist."}, "known_errors": ["This sort missed our check against whether acetylacetone etches oxide powders continuously, a little or not at all, which tests only an order. Over 9 cases, the energy of an atom's whole removal from one flat face in r²SCAN+rVV10 put 7 of 20 like pairs (35%) in the measured order, where the mark was 75% and chance gives 50%. So these energies alone don't tell which oxides an acid etches. No other acid was tested. Split afterwards, 4 of 6 pairs of one valence were right, but only 3 of the other 14. The likely reason is that these energies lack the entropy of the gas that is used up, and so favour a metal that takes more ligands.", "A search with twice the effort and another seed led DFT to a form of one of the changed surfaces over 0.1 eV lower in 11 of 46 repeated cases (by up to 1.33 eV). Those repeats were made without any deeper search. On halides, slabs with 1.5 to 2.1 times the atoms changed 12 cases' energies by 0.076 eV on average (2.1% of their mean size), and by at most 0.22. VASP, on the same structures and where it found the same total moments, changed 26 cases' energies by 0.035 eV on average (1.3% of their mean size), and by at most 0.18. A finer k-mesh changed 24 cases' energies by 0.007 eV on average (0.2% of their mean size), and by at most 0.08.", "With two or more ligands on the atom, one search alone can miss a far lower form. ", "Molecules and crystals passed our check of the changes between like cases, against measured or tabulated enthalpies, which include the vibrations that these energies lack. r²SCAN+rVV10's mean errors, with their shares of the enthalpies' mean size, were 0.17 eV (5%) for 19 sublimations of halides, 0.10 eV (9%) for 13 gaseous dimers and adducts, 0.31 eV (33%) for 9 gas reactions that each exchange two to four F for Cl (half of it from InF₃ alone) and 0.33 eV (35%) for 4 reactions that form gaseous acetylacetonates. In the first two groups its values mostly lie above the enthalpies. On r²SCAN+rVV10's structures the four shares were 4, 8, 50 and 52% in HSE06-D3(BJ); 11, 10, 39 and 46% in rev-vdW-DF2; 43, 42, 41 and 53% in RPBE; 4, 5, 35 and 24% in ωB97M-V.", "Energies are electronic ones, extrapolated to no smearing, with no zero-point, thermal or entropy terms and no spin–orbit coupling. They hold for this slab and coverage, and the slab's size wasn't varied for this case.", "These are differences between minima. No barrier was calculated, nor any decomposition of the ligands, and each gas is the one written molecule, though some would condense or form larger ones."], "values": [{"quantity": "energy to take up the last ligand from its acid", "definition": "[the starting surface] + iPrOH → [the surface with 1 OiPr on its Mg atom and 1 H on its O atoms]", "eV": {"r²SCAN+rVV10": 0.33, "HSE06-D3(BJ)": 0.27, "rev-vdW-DF2": 0.4, "RPBE": 0.94, "ωB97M-V": 0.35}, "agreement": "The 4 methods with dispersion agree on the sign, and span 0.13 eV, or 39% of r²SCAN+rVV10's value. RPBE, without dispersion, has the same sign as r²SCAN+rVV10."}], "notes": ["In the search for the surface with 1 OiPr on its Mg atom and 1 H on its O atoms, DFT met a form 1.14 eV lower in which a proton went back to a ligand or to a metal atom. That form was passed over, so the state may be metastable."], "states": {"about": "All of these are r²SCAN+rVV10's, unless a key names another method. An atom's number is its place in the cell, and a bonded neighbour is any atom within about 1.3 times the sum of the covalent radii. A slab's gap and edges are those of the whole thin slab at its k-points, surface states and underside included, so they aren't the material's own. The dipole is the whole cell's, and is positive where its positive end is on top. Numbers differ from state to state. Positions are those of the reacting atom, its ligands and their bonded neighbours, or of the atoms around a vacancy, with the vacuum along +z.", "each": [{"state": "the starting surface", "formula": "Mg₄₈O₄₈", "bonded_neighbours_Å": {"Mg74": "O58 2.08, O90 2.10, O89 2.10, O85 2.10, O86 2.10"}, "bonds_that_tie_it_to_the_surface_Å": {"Mg74": [2.08, 2.1, 2.1, 2.1, 2.1]}, "bader_charges_e": {"Mg74": 1.74}, "gap_eV": {"r²SCAN+rVV10": 4.09, "HSE06-D3(BJ)": 4.89}, "band_edges_from_the_vacuum_eV": {"r²SCAN+rVV10": {"highest_filled": -5.45, "lowest_empty": -1.36}, "HSE06-D3(BJ)": {"highest_filled": -6.1, "lowest_empty": -1.22}}, "dipole_e_Å": 0.0, "positions_Å": "O58 5.91 2.96 8.12; Mg74 5.91 2.96 10.20; O85 4.43 1.48 10.24; O86 4.43 4.44 10.24; O89 7.40 1.48 10.24; O90 7.40 4.44 10.24"}, {"state": "the surface with 1 OiPr on its Mg atom and 1 H on its O atoms", "formula": "Mg₄₈C₃H₈O₄₉", "other_starts_relaxed_by_dft_lie_higher_by_eV": [0.04, 0.09], "bonded_neighbours_Å": {"Mg74": "O86 2.12, O85 2.14, O90 2.17, O89 2.19, O97 2.30, O58 2.37", "H108": "O81 0.97"}, "bonds_that_tie_it_to_the_surface_Å": {"Mg74": [2.12, 2.14, 2.17, 2.19, 2.37]}, "ligands'_bonds_to_metal_atoms_Å": ["OiPr: O97–Mg70 2.05, O97–Mg74 2.30"], "rise_from_its_starting_place_Å": 0.28, "bader_charges_e": {"Mg74": 1.76, "O97": -1.36, "sum over the ligands": -0.91}, "gap_eV": {"r²SCAN+rVV10": 3.05, "HSE06-D3(BJ)": 3.93}, "band_edges_from_the_vacuum_eV": {"r²SCAN+rVV10": {"highest_filled": -4.81, "lowest_empty": -1.75}, "HSE06-D3(BJ)": {"highest_filled": -5.54, "lowest_empty": -1.61}}, "dipole_e_Å": -0.3, "positions_Å": "O58 5.91 2.96 8.11; Mg70 3.13 3.07 10.47; Mg74 5.81 2.97 10.48; O81 1.45 1.45 10.64; O85 4.42 1.38 10.12; O86 4.45 4.54 10.11; O89 7.39 1.47 10.28; O90 7.39 4.45 10.27; O97 4.26 2.99 12.18; C98 4.10 1.97 13.10; C99 3.00 2.31 14.11; C100 5.42 1.66 13.81; H101 3.79 1.02 12.59; H102 3.28 3.20 14.67; H103 2.06 2.54 13.59; H104 2.82 1.49 14.81; H105 5.76 2.55 14.33; H106 5.32 0.84 14.52; H107 6.18 1.39 13.07; H108 1.51 1.45 11.61"}, {"state": "iPrOH", "formula": "C₃H₈O", "bonded_neighbours_Å": {"H1": "O2 0.96"}, "bader_charges_e": {"H1": 0.55, "O2": -1.11}}]}, "run_times": ["r²SCAN+rVV10 relaxation in our DFT code, with the learned potential PET-MAD choosing the steps, 5 runs (96 to 108 atoms): 31 to 365 s each on 16 vCPUs (AMD EPYC, Intel Xeon).", "r²SCAN+rVV10 single point in our DFT code, with a search for lower electronic states, 5 runs (96 to 108 atoms): 44 to 101 s each on 16 vCPUs (AMD EPYC, AMD EPYC 9755, Intel Xeon).", "search for low forms with the learned potential PET-MAD and D3(BJ), 4 runs (97 to 108 atoms): 1,389 to 2,084 s each on 16 vCPUs (AMD EPYC).", "search for low forms with the learned potential PET-MAD and D3(BJ) (96 atoms): 1,757 s on 32 vCPUs (AMD EPYC).", "rev-vdW-DF2 single point in our DFT code, with a search for lower electronic states, 2 runs (96 to 108 atoms): 24 to 219 s each on 16 vCPUs (AMD EPYC, Intel Xeon).", "RPBE single point in our DFT code, with a search for lower electronic states, 2 runs (96 to 108 atoms): 19 to 47 s each on 16 vCPUs (AMD EPYC, Intel Xeon).", "HSE06-D3(BJ) single point in our DFT code, with a search for lower electronic states, 2 runs (96 to 108 atoms): 13 to 18 s each on one H100.", "ωB97M-V single point in our DFT code, with a search for lower electronic states (96 atoms): 21 s on one H200.", "ωB97M-V single point in our DFT code, with a search for lower electronic states (108 atoms): 25 s on one H100.", "search for a molecule's low forms with the learned potential OrbMol-v2 (12 atoms): 19 s on 8 vCPUs (AMD EPYC).", "r²SCAN+rVV10 relaxation of a molecule in our DFT code, with the learned potential OrbMol-v2 choosing the steps (12 atoms): 18 s on 16 vCPUs (AMD EPYC).", "r²SCAN+rVV10 single point of a molecule in our DFT code, with a search for lower electronic states (12 atoms): 40 s on 8 vCPUs (AMD EPYC).", "rev-vdW-DF2 single point of a molecule in our DFT code, with a search for lower electronic states (12 atoms): 24 s on 8 vCPUs (AMD EPYC).", "RPBE single point of a molecule in our DFT code, with a search for lower electronic states (12 atoms): 14 s on 8 vCPUs (AMD EPYC).", "HSE06-D3(BJ) single point of a molecule in our DFT code, with a search for lower electronic states (12 atoms): 32 s on 8 vCPUs (AMD EPYC).", "a run of our DFT code that needed more memory (12 atoms): 41 s on 8 vCPUs (AMD EPYC).", "ωB97M-V single point of a molecule in our DFT code, with a search for lower electronic states (12 atoms): 16 s on one H200."]}